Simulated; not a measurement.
{"material": "amorphous SiO₂/largely crystalline HfO₂ with an oxide layer of 50% Be and 50% Ce", "family": "dipole layers between amorphous silica and largely crystalline hafnia", "design": {"dopant": "Be", "codopant": "Ce", "share": 50}, "added_cations_1e14_per_cm2": {"Be": 3.63, "Ce": 3.63}, "method": "Learned potentials made this structure. NEP89 quenched the two films, and PET-MAD relaxed them, and then, with every mass set to 25 u, melted the middle of the stack at 5000 K, held it at 3200 K for 4.5 ps, cooled it to 1400 K in 9 ps and then to 100 K, and relaxed it. r²SCAN at 500 eV (PAW, Γ point, dipole correction) then relaxed it for up to 12 steps, towards 0.12 eV/Å. Atoms tagged 0 stayed where the potentials put them, and those tagged 2 moved as one body. The undoped stacks' and crystalline oxides' values were calculated beforehand in the DFT code, with the same PAW files. A threshold shift is the vacuum step of a blank, which is the same stack with a layer of HfO₂, less this stack's.", "check_against_measurements": "This method missed its check: for six elements, differences between mean shifts were 0.32 V off, where 0.25 was allowed and predicting no change gives 0.44. That supports a large change's direction, and not its size. The other quantities are unchecked. No measured shift was compared for Be. No measured shift was compared for Ce.", "limits": "There is no silicon channel, gate metal or fixed charge, and the layer was put at the interface by hand. The potentials have no explicit long-range electrostatics. PET-MAD's energies favour large dipoles more than r²SCAN's do, so it probably exaggerates differences between layers. The slab's free faces can set its gap. The melt's height is fixed by an assumed volume for each oxide, which the added thickness mostly repeats.", "note": "This is one small glass. Its step scatters from glass to glass by 0.6 to 1.2 V, depending on the layer, so only the mean of many is a prediction. A state's shares are as the DFT code divides it among the atoms, and another division would give other shares.", "zero_of_the_shifts": "The blank only adds HfO₂ to HfO₂, which should shift nothing, yet its vacuum step lies 0.26 ± 0.05 V from that of the stack with no layer, for an unknown cause. So the zero of these shifts is unsure by about that much, and those from the blank were mostly more negative than the measured ones.", "threshold_shift_of_all_cells_V": {"mean": -0.338, "standard_error": 0.061, "cells": 125, "mean_from_the_stack_with_no_layer": -0.088}, "r2SCAN": {"vacuum_step_hafnia_less_silica_eV": -1.362, "slab_gap_eV": 1.258, "highest_filled_state_shares": {"Si": 0.0, "O": 0.93, "Hf": 0.05, "Be": 0.02, "Ce": 0.01}, "lowest_empty_state_shares": {"Si": 0.0, "O": 0.03, "Hf": 0.0, "Be": 0.0, "Ce": 0.97}, "threshold_shift_V": -0.117, "largest_force_left_eV_per_angstrom": 0.158, "dopants": {"Be": {"effective_coordination_number": 3.34, "oxygen_bond_angstrom": 1.584, "share_of_its_oxygens_on_Si": 0.1, "share_of_its_oxygens_on_Hf": 0.9}, "Ce": {"effective_coordination_number": 5.22, "oxygen_bond_angstrom": 2.245, "share_of_its_oxygens_on_Si": 0.37, "share_of_its_oxygens_on_Hf": 0.68}}, "Si_O_Si_bridges": 43, "oxygens_on_one_Si": 10, "O_O_bonds": 0}, "structure_from_the_learned_potentials": {"cell_angstrom": [10.5, 10.5, 29.0], "elements": "Si O Si O O O O O O Si O O Si O O O Si O O O Si O O O Si O O O O O Si O Si Si Si Si Si Si O O O O O Si Si O O O Si O O Si O Si Si O O Si O Si O O O O Si O O O O O Si O O Hf O O O O O O O O Hf Hf O Hf O O Hf O O O O O O O O O Hf Hf Hf Hf Hf Hf Hf O Hf O O O O O Hf Hf Hf Hf O O O Hf O O O Hf O O O Hf O O O O O Hf Hf O O O O Hf O Hf O O O O O Be Be O Ce O Be O Ce O O O O Ce O Be Ce O", "tags": "00101001100001000111111100000101000011100011011011010110011001000110111021122122111211212121211222121211122111121121221122221122221212211212122111111111111111111111", "positions_angstrom": [[4.132, 8.754, 6.113], [2.688, 8.373, 5.411], [9.544, 0.35, 13.453], [7.721, 10.191, 6.474], [8.963, 0.291, 14.966], [3.812, 10.216, 6.721], [1.936, 1.716, 6.231], [9.143, 5.384, 10.818], [3.65, 8.714, 12.536], [5.612, 3.394, 6.825], [0.353, 2.418, 8.321], [10.269, 0.332, 6.827], [8.254, 7.881, 8.648], [9.169, 2.787, 10.481], [8.756, 3.938, 8.083], [3.432, 5.638, 8.531], [9.342, 2.672, 8.914], [3.389, 0.05, 10.722], [1.212, 6.994, 13.382], [6.376, 1.764, 10.889], [2.939, 9.053, 11.133], [6.127, 4.368, 10.744], [8.284, 0.557, 12.435], [1.707, 6.097, 10.34], [0.407, 1.832, 6.783], [3.043, 1.366, 8.501], [9.001, 9.326, 8.631], [4.945, 4.82, 6.401], [0.233, 7.231, 5.732], [10.405, 9.439, 13.507], [9.237, 6.753, 6.171], [3.332, 8.088, 9.899], [8.638, 3.799, 6.456], [2.546, 6.866, 9.156], [3.883, 5.871, 6.976], [1.753, 7.31, 6.258], [0.384, 8.193, 12.572], [6.686, 1.035, 12.375], [7.026, 6.327, 12.166], [9.83, 2.774, 5.956], [2.514, 5.866, 6.081], [5.71, 3.415, 8.429], [1.173, 7.283, 16.786], [1.19, 2.434, 12.295], [7.04, 8.724, 6.255], [4.036, 2.71, 10.411], [8.384, 7.162, 17.36], [8.46, 1.379, 8.437], [5.612, 3.006, 10.064], [1.574, 1.827, 10.822], [4.424, 7.41, 7.001], [8.367, 6.688, 11.354], [5.634, 8.903, 5.451], [5.705, 5.394, 11.938], [9.284, 3.974, 11.569], [9.16, 6.843, 7.794], [8.917, 5.226, 5.743], [2.995, 1.486, 10.105], [7.812, 7.499, 10.099], [3.354, 1.25, 6.932], [6.888, 8.104, 7.776], [9.474, 7.592, 12.078], [7.098, 3.296, 6.16], [4.581, 2.198, 6.421], [8.854, 0.055, 7.587], [0.369, 3.854, 11.998], [4.244, 9.803, 14.903], [1.863, 7.658, 7.878], [3.57, 7.31, 17.754], [4.27, 6.019, 11.514], [4.892, 9.133, 13.508], [8.114, 7.74, 5.508], [9.162, 1.618, 23.535], [9.048, 10.408, 19.5], [7.988, 4.993, 19.943], [6.353, 1.616, 23.585], [9.163, 5.121, 23.532], [0.182, 0.888, 19.225], [1.423, 3.367, 21.773], [3.919, 8.617, 23.536], [9.465, 7.136, 15.075], [2.762, 5.506, 19.718], [6.992, 3.96, 14.317], [10.458, 10.365, 23.161], [3.238, 0.053, 17.73], [3.378, 3.482, 19.184], [3.914, 1.623, 23.531], [8.248, 3.857, 12.744], [7.791, 1.618, 22.062], [5.168, 2.021, 19.291], [3.954, 6.866, 21.576], [2.543, 3.061, 12.908], [9.169, 8.619, 23.535], [6.025, 7.874, 16.383], [10.441, 5.865, 19.109], [3.91, 5.121, 23.536], [6.352, 5.116, 23.586], [3.948, 3.374, 21.576], [4.472, 9.024, 16.93], [5.208, 6.868, 23.162], [8.646, 6.937, 19.395], [2.542, 5.119, 22.06], [6.732, 3.351, 19.48], [1.486, 7.226, 18.806], [4.54, 6.816, 19.441], [6.674, 3.368, 21.772], [10.46, 6.868, 23.157], [6.472, 6.844, 18.889], [7.794, 1.526, 19.977], [8.034, 3.244, 18.008], [3.24, 2.689, 17.289], [9.2, 3.366, 21.578], [0.631, 6.146, 15.22], [9.96, 4.028, 18.335], [7.79, 5.118, 22.061], [4.253, 0.251, 19.501], [9.202, 10.366, 21.578], [1.104, 5.118, 23.583], [5.75, 0.476, 16.694], [1.439, 1.444, 17.857], [1.103, 1.617, 23.589], [6.36, 8.619, 23.587], [6.677, 10.367, 21.77], [5.203, 3.368, 23.159], [9.73, 5.043, 16.573], [8.477, 10.295, 17.573], [6.678, 6.869, 21.775], [5.21, 10.366, 23.16], [1.427, 10.368, 21.773], [3.953, 10.364, 21.579], [7.964, 8.708, 20.028], [9.203, 6.869, 21.575], [2.698, 1.59, 19.888], [2.546, 8.619, 22.062], [2.539, 1.618, 22.062], [10.304, 8.471, 18.886], [5.119, 4.653, 19.219], [1.429, 6.87, 21.768], [0.798, 4.275, 14.788], [10.454, 3.366, 23.162], [6.021, 3.066, 15.954], [7.795, 8.618, 22.063], [1.11, 8.616, 23.585], [2.678, 8.417, 19.955], [8.672, 3.101, 15.171], [10.433, 2.543, 16.879], [6.333, 1.96, 13.672], [6.851, 7.325, 17.515], [8.57, 6.181, 16.061], [5.368, 4.646, 13.328], [4.484, 1.697, 15.672], [5.151, 9.088, 18.866], [10.143, 3.586, 15.633], [0.858, 10.4, 16.6], [9.953, 9.009, 16.435], [5.779, 10.194, 12.615], [1.334, 8.843, 11.427], [1.302, 3.446, 18.794], [5.681, 7.805, 13.886], [2.466, 5.186, 12.136], [0.198, 1.464, 13.12], [6.332, 7.1, 15.039], [7.894, 1.588, 16.422], [7.216, 5.793, 15.272]]}, "structure_after_r2SCAN": {"cell_angstrom": [10.5, 10.5, 29.0], "elements": "Si O Si O O O O O O Si O O Si O O O Si O O O Si O O O Si O O O O O Si O Si Si Si Si Si Si O O O O O Si Si O O O Si O O Si O Si Si O O Si O Si O O O O Si O O O O O Si O O Hf O O O O O O O O Hf Hf O Hf O O Hf O O O O O O O O O Hf Hf Hf Hf Hf Hf Hf O Hf O O O O O Hf Hf Hf Hf O O O Hf O O O Hf O O O Hf O O O O O Hf Hf O O O O Hf O Hf O O O O O Be Be O Ce O Be O Ce O O O O Ce O Be Ce O", "tags": "00101001100001000111111100000101000011100011011011010110011001000110111021122122111211212121211222121211122111121121221122221122221212211212122111111111111111111111", "positions_angstrom": [[4.132, 8.754, 6.113], [2.688, 8.373, 5.411], [9.702, 0.718, 13.342], [7.721, 10.191, 6.474], [9.253, 0.742, 14.895], [3.812, 10.216, 6.721], [1.936, 1.716, 6.231], [9.272, 5.54, 10.716], [3.8, 8.94, 12.487], [5.612, 3.394, 6.825], [0.353, 2.418, 8.321], [10.269, 0.332, 6.827], [8.254, 7.881, 8.648], [9.254, 2.877, 10.472], [8.756, 3.938, 8.083], [3.432, 5.638, 8.531], [9.342, 2.672, 8.914], [3.653, 0.065, 10.566], [1.442, 7.512, 13.23], [6.551, 2.115, 10.936], [3.116, 9.121, 11.031], [5.989, 4.625, 10.723], [8.42, 0.852, 12.367], [1.703, 6.197, 10.376], [0.407, 1.832, 6.783], [3.043, 1.366, 8.501], [9.001, 9.326, 8.631], [4.945, 4.82, 6.401], [0.233, 7.231, 5.732], [10.536, 9.846, 13.164], [9.237, 6.753, 6.171], [3.46, 8.024, 9.89], [8.638, 3.799, 6.456], [2.546, 6.866, 9.156], [3.883, 5.871, 6.976], [1.753, 7.31, 6.258], [0.491, 8.536, 12.356], [6.856, 1.372, 12.389], [7.21, 6.333, 12.288], [9.83, 2.774, 5.956], [2.514, 5.866, 6.081], [5.71, 3.415, 8.429], [1.746, 8.133, 16.646], [1.419, 2.611, 12.226], [7.04, 8.724, 6.255], [4.124, 2.739, 10.405], [8.94, 8.041, 17.239], [8.46, 1.379, 8.437], [5.646, 3.185, 10.068], [1.754, 1.791, 10.876], [4.424, 7.41, 7.001], [8.48, 6.798, 11.344], [5.634, 8.903, 5.451], [5.755, 5.501, 12.066], [9.497, 4.127, 11.444], [9.16, 6.843, 7.794], [8.917, 5.226, 5.743], [3.139, 1.499, 10.082], [7.79, 7.537, 10.118], [3.354, 1.25, 6.932], [6.888, 8.104, 7.776], [9.612, 7.743, 12.002], [7.098, 3.296, 6.16], [4.581, 2.198, 6.421], [8.854, 0.055, 7.587], [0.603, 3.995, 11.764], [4.446, 10.188, 14.789], [1.863, 7.658, 7.878], [4.115, 8.138, 17.647], [4.307, 6.185, 11.939], [5.038, 9.491, 13.41], [8.114, 7.74, 5.508], [9.774, 2.536, 23.397], [9.615, 11.366, 19.396], [8.551, 5.891, 19.807], [6.965, 2.533, 23.448], [9.775, 6.038, 23.395], [0.686, 1.916, 18.98], [2.035, 4.284, 21.636], [4.53, 9.534, 23.398], [10.014, 8.021, 15.016], [3.362, 6.387, 19.62], [7.574, 4.815, 14.285], [11.069, 11.282, 23.024], [3.729, 0.856, 17.659], [4.012, 4.368, 19.017], [4.525, 2.54, 23.393], [8.555, 4.076, 12.691], [8.402, 2.535, 21.924], [5.779, 2.899, 19.094], [4.566, 7.783, 21.439], [2.722, 3.269, 12.896], [9.781, 9.536, 23.398], [6.567, 8.75, 16.259], [11.008, 6.696, 18.885], [4.522, 6.038, 23.399], [6.964, 6.034, 23.449], [4.56, 4.291, 21.438], [4.929, 9.877, 16.76], [5.819, 7.784, 23.024], [9.239, 7.809, 19.269], [3.154, 6.036, 21.922], [7.352, 4.254, 19.312], [2.114, 8.056, 18.69], [5.146, 7.739, 19.327], [7.285, 4.285, 21.635], [11.072, 7.785, 23.02], [7.071, 7.77, 18.784], [8.372, 2.421, 19.854], [8.674, 4.011, 17.857], [3.875, 3.524, 17.043], [9.811, 4.283, 21.441], [1.097, 6.952, 15.19], [10.598, 4.819, 18.135], [8.402, 6.035, 21.924], [4.84, 1.13, 19.357], [9.814, 11.283, 21.44], [1.715, 6.035, 23.446], [6.087, 1.278, 16.377], [2.078, 2.304, 17.671], [1.715, 2.534, 23.452], [6.971, 9.536, 23.45], [7.288, 11.284, 21.632], [5.814, 4.285, 23.022], [10.254, 5.86, 16.357], [8.973, 11.148, 17.498], [7.29, 7.786, 21.638], [5.822, 11.283, 23.022], [2.038, 11.285, 21.636], [4.565, 11.281, 21.441], [8.606, 9.613, 19.888], [9.815, 7.786, 21.438], [3.303, 2.492, 19.732], [3.157, 9.536, 21.924], [3.151, 2.535, 21.925], [10.934, 9.336, 18.73], [5.727, 5.546, 19.024], [2.041, 7.786, 21.63], [1.25, 5.097, 14.408], [11.065, 4.283, 23.024], [6.601, 3.872, 15.845], [8.406, 9.535, 21.925], [1.721, 9.533, 23.447], [3.257, 9.289, 19.824], [9.166, 3.81, 15.095], [11.218, 3.506, 16.625], [6.663, 2.256, 13.752], [7.416, 8.288, 17.418], [9.108, 7.071, 15.962], [5.688, 4.708, 13.486], [4.963, 2.685, 15.255], [5.689, 9.945, 18.743], [10.668, 4.334, 15.406], [1.392, 11.332, 16.381], [10.526, 9.858, 16.418], [5.851, 10.607, 12.53], [1.472, 9.055, 11.177], [1.974, 4.344, 18.602], [5.966, 8.247, 13.786], [2.342, 5.486, 12.316], [0.337, 1.856, 13.125], [6.778, 7.87, 14.981], [8.216, 2.249, 16.251], [7.776, 6.627, 15.16]]}, "run_times": ["melt and quench of 2 cells with the learned potential PET-MAD, 64 runs (164 atoms): 2,115 to 5,025 s each on 4 vCPUs (AMD EPYC, Intel Xeon).", "r²SCAN relaxation, 128 runs (164 atoms): 393 to 2,494 s each on 16 vCPUs (AMD EPYC, Intel Xeon).", "HSE06 single point, 4 runs (164 atoms): 397 to 763 s each on 16 vCPUs (AMD EPYC)."]}